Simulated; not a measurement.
{"property": "migration barrier of a dopant or an impurity", "host": "Rh", "host_structure": "fcc", "guest": "H", "defect": "interstitial H", "definition": "The highest point of the lowest path that was found on which the guest can travel without end in at least one direction, counted from the defect's lowest form (a form is a relaxed local minimum). As for diffusion in equilibrium, the path needn't pass through that form, though a guest that starts there has to get out of it first. The guest may take a host atom's site while that atom stays beside it (within 3.3 Å for the lowest form, unless the path has a lower one, and about 4.7 Å on the way). It leaves out the energy to form the defect, and any trapping at others.", "method": "Plane-wave PAW DFT in our DFT code, on the host's r²SCAN lattice, with the supercell fixed and all atoms free. Forms were relaxed from many starts and joined by climbing-image elastic bands, in r²SCAN at 420 eV, in 108 sites with 2×2×2 k-points. In all it took 12 relaxations and 10 bands in r²SCAN. r²SCAN's barrier is from single points on the deciding structures, at 520 eV with 4×4×4 k-points. It has no spin polarisation. There is no zero-point, thermal, spin–orbit or added dispersion term.", "known_errors": "r²SCAN missed 13 measured barriers of H, C, N and O in elemental metals by 0.18 eV on average (at worst 0.60 too high). No compound was checked. The search can miss a lower form or path. A second one, with other random starts and twice the effort, moved 3 of 97 barriers by over 0.1 eV. VASP, on the same structures, came within 0.02 eV of 18 r²SCAN barriers of closed-shell defects in hosts with a gap, on average, and 0.11 at worst.", "migration_barrier_eV": {"r2SCAN": 0.37}, "r2SCAN_barrier_is_for_travel": "in all three dimensions", "directions": {"about": "These are r²SCAN's as relaxed, and those by extent count from form A. Directions and planes are in the conventional cell, and stand for their equivalents, which together may span more dimensions than one path does. All but the lowest had a lighter search, and so are upper bounds.", "r2SCAN_barriers_by_extent_of_travel_eV": {"in all three dimensions": 0.39}}, "path": {"about": "Structures and energies here are r²SCAN's as relaxed, before the final single points, and energies count from form A. A letter stands for all of a form's copies by symmetry, and a hop may be taken either way. Up to five of the lowest forms are listed, with those on the path. Other atoms than those named may lie well off their sites.", "forms": {"A": {"r2SCAN_energy_eV": 0.0, "is": "H between the sites. Nearest to the guest are 6 Rh at 1.93 to 1.95 Å."}, "B": {"r2SCAN_energy_eV": 0.26, "is": "H between the sites. Nearest to the guest are 4 Rh at 1.74 Å."}}, "hops": [{"hop": 1, "between": ["A", "B"], "largest_moves": "H by 1.6 Å", "r2SCAN_energies_along_it_eV": [0.0, 0.18, 0.39, 0.37, 0.26], "is_the_highest": true}], "a_sequence_of_hops_that_repeats": [1, 1], "at_the_highest_saddle": "Nearest to the guest are 3 Rh at 1.68 Å."}, "r2SCAN_as_relaxed_by_sites_in_the_supercell_eV": {"108": 0.39}, "structures": {"about": "The cells are the host's r²SCAN ones. The atoms are those within 4.5 Å of the guest, in Å from it, as r²SCAN relaxed them. The saddle needn't lie beside the lowest form.", "space_group": "Fm-3m (225)", "conventional_cell_ang": [[3.8, 0.0, 0.0], [0.0, 3.8, 0.0], [0.0, 0.0, 3.8]], "supercell_ang": [[0.0, 0.0, 11.4], [11.4, 0.0, 0.0], [0.0, 11.4, 0.0]], "lowest_form": ["H 0.00 0.00 0.00", "Rh -0.01 1.93 0.00", "Rh 1.93 -0.01 0.00", "Rh -0.01 -0.01 -1.94", "Rh -0.01 -0.01 1.94", "Rh -1.95 -0.01 0.00", "Rh -0.01 -1.95 0.00", "Rh 1.90 1.90 -1.90", "Rh 1.90 1.90 1.91", "Rh -1.92 1.90 -1.91", "Rh 1.90 -1.92 -1.90", "Rh -1.92 1.90 1.91", "Rh 1.90 -1.92 1.91", "Rh -1.92 -1.92 -1.90", "Rh -1.92 -1.92 1.91", "Rh 1.90 3.79 0.00", "Rh 3.80 1.89 0.00", "Rh -0.01 3.79 -1.90", "Rh 3.80 -0.01 -1.90", "Rh -0.01 3.79 1.91", "Rh -0.01 1.89 -3.80", "Rh 1.90 -0.01 -3.80", "Rh 3.80 -0.01 1.91", "Rh -1.91 3.79 0.00", "Rh 3.80 -1.91 0.00", "Rh -0.01 1.89 3.81", "Rh 1.90 -0.01 3.81", "Rh -1.91 -0.01 -3.80", "Rh -0.01 -1.91 -3.80", "Rh -3.81 1.89 0.00", "Rh 1.90 -3.81 0.00", "Rh -3.81 -0.01 -1.90", "Rh -1.91 -0.01 3.81", "Rh -0.01 -3.81 -1.90", "Rh -0.01 -1.91 3.81", "Rh -3.81 -0.01 1.91", "Rh -0.01 -3.81 1.91", "Rh -3.81 -1.91 0.00", "Rh -1.91 -3.81 0.00"], "highest_saddle": ["H 0.00 0.00 0.00", "Rh -0.69 1.37 0.69", "Rh -0.69 -0.69 -1.37", "Rh 1.37 -0.69 0.69", "Rh 1.27 1.27 -1.27", "Rh -2.54 -0.64 0.64", "Rh -0.64 -0.64 2.54", "Rh -0.64 -2.54 0.64", "Rh -2.54 1.27 -1.27", "Rh 1.27 1.27 2.55", "Rh 1.27 -2.55 -1.27", "Rh -0.64 3.17 -1.27", "Rh 1.27 3.17 0.64", "Rh -0.64 1.27 -3.17", "Rh 3.17 1.27 0.64", "Rh 1.27 -0.64 -3.17", "Rh 3.17 -0.64 -1.27", "Rh -2.55 1.27 2.55", "Rh -2.55 -2.55 -1.27", "Rh 1.27 -2.55 2.55", "Rh -0.64 3.18 2.56", "Rh -2.56 3.18 0.64", "Rh -2.56 -0.64 -3.18", "Rh 3.18 -0.64 2.56", "Rh -0.64 -2.56 -3.18", "Rh 3.18 -2.56 0.64", "Rh -2.53 -2.53 2.53"]}, "warnings_in_any_run_including_those_set_aside": {"cutoff_below_recommended": "The cutoff of 420 eV is below the recommended 500 eV.", "neb_end_point": "The first end point is at least 0.259 eV higher than another geometry on the same side of the energy maximum, so the barrier from this end point is underestimated."}, "run_times": ["a stretch of the search, which is many r²SCAN relaxations and elastic bands, in our DFT code, 2 runs (109 atoms): 1,832 to 6,491 s each on 16 vCPUs (AMD EPYC).", "r²SCAN single point, at the higher cutoff and on the finer mesh, in our DFT code, 3 runs (109 atoms): 332 to 387 s each on 16 vCPUs (AMD EPYC)."]}